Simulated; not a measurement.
{"formula": "Ni5Zn4", "space_group": "I4/mmm", "property": "magnetic moments under pressure", "method": {"name": "r²SCAN, from cells of slightly less and more volume with the shape and atoms relaxed, at 0 K", "program": "dft", "known_error": "In our tests of r²SCAN on three strongly magnetic metals, the net moment's fall with pressure was within 12% of the measured one in two of them, but three times too small in YFe₂, and in 29 crystals whose d ln m/d ln V was 1 or more, another meta-GGA found no magnetic order in half, and typically differed by a factor of two in the rest."}, "caution": "The crystal's structure or ground state is in some doubt; see the notes after the results.", "values": {"log_moment_slope_with_log_volume": 4.83, "hydrostatic_bulk_modulus_GPa": 160}, "structure": {"cell": {"a": 7.553, "c": 3.662}, "sites": [["Ni", "2a", 0, 0, 0], ["Ni", "8h", 0.3352, 0.3352, 0], ["Zn", "8i", 0.3173, 0, 0]], "relaxed_in": "r²SCAN", "starting_structure": "a calculated one from the Alexandria database"}, "ground_state": {"method": "r²SCAN", "program": "dft", "energy_above_hull_meV_per_atom": 72, "magnetic_order": "ferromagnetic", "kind_of_order_is_decided_in_this_method": false}, "notes_on_the_results": {"notes": ["With 2% less and more volume (steps of 0.02 in ln V), and the shape and atoms relaxed, in the same magnetic order, the pressure changes by +3.36 and −3.04 GPa, which is a bulk modulus of 160 GPa. Each 1% of volume changes a by 0.35% and c by 0.31%.", "The integral of the spin density's size, which is 0.10 μB per atom, changes by −10.54% when squeezed and by +8.78% when stretched, so d ln m/d ln V is 4.83. The net moment changes by −0.062 and +0.051 μB per formula unit.", "The remaining notes are on the crystal's structure and ground state.", "The magnetic order is undecided, since the lowest states are too close to rank with confidence. DFT often gives a metal weak moments that the real one lacks, so this one's may not be real."]}, "run_times": {"this_property": ["r²SCAN relaxation in a fixed cell, 7 runs (9 atoms, 1,029 k-points, spin-polarised): from 14 s (3 steps) to 36 s (4 steps) on 16 vCPUs, summing to 2.4 min."]}}